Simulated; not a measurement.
{"molecule": "ReOF3", "what": "How trifluorooxorhenium ionises, takes up an electron and breaks into ions, in the gas", "formula": "F3ORe", "about": "Each species is calculated as one molecule in vacuum, in its lowest form found. Molecules are chosen to fill series, and some have never been made.", "series": ["The ions of MOF3, in the gas", "The ions of ReOₙF3, in the gas", "The ions of ReOFₙ, in the gas", "Ions by the loss of O from MOF3, in the gas", "Ions by the loss of O from ReOFₙ, in the gas", "Ions by the loss of F from MOF3, in the gas", "Ions by the loss of F from ReOₙF3, in the gas", "Ions by the loss of F from ReOFₙ, in the gas"], "method": {"program": "PySCF 2.15.1, with density fitting. Our own code converges most of its orbitals, by direct minimisation, moves the atoms, and does some of its sums in a faster order.", "structures": "Relaxed in ωB97X-D3(BJ) and def2-TZVP (def2-SVP on C and H past 12 atoms), with core potentials beyond Kr, and with diffuse s and p functions for an anion. Differences of its forces gave the harmonic vibrations. Hirshfeld's charges and spins rest on spherical, spin-restricted Hartree–Fock atoms in their ground configurations, with fractional fillings.", "search": "A neutral's shapes, conformers and spins were searched with the learned potential OrbMol-v2, and then with DFT. Each ion was relaxed in its likely spins, first in def2-SVP, from the neutral's structure, from forms that the potential proposed and, with up to 8 atoms, from stretched and bent ones. It's the lowest form that any start reached, even if its bonds changed. Other isomers weren't searched for, and may lie lower.", "energies": "Differences of single points on those structures, with all electrons and scalar relativity (X2C), in x2c-TZVPPall with diffuse s, p and d functions (on H, x2c-TZVPall with a diffuse s). Each electronic state is the lowest found in ωB97X-D3(BJ), and the other methods start from it. Open shells are unrestricted, and so is a singlet where that was found to lower it. The main method is ωB97M-V, whose VV10 term is added after convergence, and B2GP-PLYP is a double hybrid. Each species has the spin that is lowest in ωB97M-V, unless all three other functionals put another lower. PBE0, and r²SCAN more so, tend to spread a hole or an extra electron too widely, which makes such ions too stable. An anion counts only if it holds its electron, in ωB97M-V and at its own structure, since the energy of one that doesn't depends on the basis.", "CCSD(T)": "On BHandHLYP's determinant of the same state, in x2c-QZVPPall with diffuse s to f functions (on H, x2c-TZVPPall with diffuse s and p). The empty orbitals are cut to the natural ones with fillings over about 10⁻⁴, and MP2 adds the rest. The valence is correlated, with the outer core of groups 1 to 12 and the filled d shell of groups 13 and 14. It isn't extrapolated to a complete basis.", "shared_terms": "Every method's value includes the same spin–orbit shift, from two-component X2C with Boettger's screening, in a split-valence basis, with 30% exact and 70% non-collinear Slater exchange, whose spin part is scaled where a transition metal's spin would otherwise change. In tests that scaling itself lowered a state by up to 0.14 eV (2% of an ionisation energy), and which states had it isn't recorded. The shift can also miss much of a degenerate level's lowering, which matters most in small radicals of heavy metals. Adiabatic values and thresholds are for 0 K, with the same unscaled zero-point energies. Vertical ones have none. An affinity is positive where the anion lies below the neutral.", "neutrals_whose_search_was_refined_in_PBE0-D3(BJ)_in_dft": ["ReF3"]}, "checks_against_measurements": ["On 24 measured vertical ionisation energies of transition metals' compounds (d⁰ and d¹⁰ halides and oxides, metallocenes and two carbonyls), ωB97M-V is off by a mean of 0.22 eV (2.3%), which passes the limit of 5% that was set beforehand, as do its trends. It had no case like this one, so this counts as unchecked.", "On 23 measured adiabatic ionisation energies of transition metals' compounds (small oxides, carbonyls, Cp compounds and three monofluorides), ωB97M-V is off by a mean of 0.22 eV (2.9%), which passes the limit of 5% that was set beforehand, as do its trends. It had no case like this one, so this counts as unchecked.", "On 36 measured adiabatic electron affinities of transition metals' compounds (mostly oxides and carbonyls, with only two halides), ωB97M-V is off by a mean of 0.20 eV (9.8%), which passes the limit of 12% that was set beforehand, as do its trends. It had no case like this one, so this counts as unchecked.", "On 14 measured vertical detachment energies (two thirds of them of metal halides' closed-shell anions), ωB97M-V is off by a mean of 0.13 eV (2.7%), but that is too few to judge. It gave no value for 1 more. Its mean signed error is -2.0%, and its largest is 0.22 eV. Its differences between related molecules are 17% off, and 5 of the 5 that are clearly not zero have the right sign. The other methods' mean errors are PBE0-D3(BJ) 11.1% on 14, r²SCAN-D4 15.0% on 14, B2GP-PLYP-D3(BJ) 5.4% on 14, CCSD(T) 1.2% on 14.", "On 16 measured thresholds of dissociative ionisation (of halomethanes, three hydrides and three carbonyls), ωB97M-V is off by a mean of 0.25 eV (2.1%), which passes the limit of 3% that was set beforehand, as do its trends. It had no case like this one, so this counts as unchecked.", "Vertical affinities and the other thresholds have no check of their own."], "check_of_the_search": "120 of these molecules, of up to 25 atoms, were drawn at random and calculated again from other starts, with twice the search. Of 63 main-group ones, 59 kept their ionisation energies and adiabatic affinity within 0.05 eV (about 0.5% of an ionisation energy), and in 1 a value changed by over 0.2 eV or only one search found the ion. Of 57 with a transition metal, 54 kept their ionisation energies and adiabatic affinity within 0.05 eV (about 0.5% of an ionisation energy), and in none a value changed by over 0.2 eV or only one search found the ion.", "check_in_a_second_code": "Psi4 1.11 repeated ωB97M-V's single points for 56 small molecules drawn at random, from its own first guess and with no search for the electronic state. Of 99 adiabatic ionisation energies and affinities, 88 agree within 0.02 eV (about 0.2% of an ionisation energy, or 1% of an affinity), and 9 differ by over 0.1 eV. In 8 of those Psi4's total energies are the higher, as they would be if it stopped in a higher state. The median difference is 0.3 meV. ", "doubts": ["Some of these results are doubtful; see the notes after them."], "ionisation": {"vertical_ionisation_energy": {"eV": {"ωB97M-V": 10.52, "PBE0-D3(BJ)": 10.4, "r²SCAN-D4": 10.01, "B2GP-PLYP-D3(BJ)": 10.15, "CCSD(T)": 10.32}, "agreement": "They agree on its sign, and span 0.51 eV (5% of ωB97M-V's).", "of_which_eV": {"spin–orbit": -0.12}}, "adiabatic_ionisation_energy": {"eV": {"ωB97M-V": 9.75, "PBE0-D3(BJ)": 9.64, "r²SCAN-D4": 9.45, "B2GP-PLYP-D3(BJ)": 9.53, "CCSD(T)": 9.68}, "agreement": "They agree on its sign, and span 0.30 eV (3% of ωB97M-V's).", "of_which_eV": {"zero-point": 0.02, "spin–orbit": -0.02}}, "the_ion's_relaxation_from_the_neutral's_structure_in_ωB97M-V_eV": -0.89, "the_orbital_that_is_emptied_in_ωB97M-V": {"percent_on": {"Re 5d": 68, "F 2p": 28}, "rms_radius_Å": 1.3, "without_that_electron_it_is_a": "doublet"}}, "attachment": {"vertical_electron_affinity": {"eV": {"ωB97M-V": 2.12, "PBE0-D3(BJ)": 1.95, "r²SCAN-D4": 1.79, "B2GP-PLYP-D3(BJ)": 1.95, "CCSD(T)": 2.05}, "agreement": "They agree on its sign, and span 0.33 eV (16% of ωB97M-V's).", "of_which_eV": {"spin–orbit": 0.07}}, "adiabatic_electron_affinity": {"eV": {"ωB97M-V": 3.03, "PBE0-D3(BJ)": 2.81, "r²SCAN-D4": 2.76, "B2GP-PLYP-D3(BJ)": 2.98, "CCSD(T)": 3.11}, "agreement": "They agree on its sign, and span 0.35 eV (12% of ωB97M-V's).", "of_which_eV": {"zero-point": 0.03, "spin–orbit": -0.02}}, "anion's_vertical_detachment_energy": {"eV": {"ωB97M-V": 3.61, "PBE0-D3(BJ)": 3.47, "r²SCAN-D4": 3.17, "B2GP-PLYP-D3(BJ)": 3.46, "CCSD(T)": 3.55}, "agreement": "They agree on its sign, and span 0.44 eV (12% of ωB97M-V's).", "of_which_eV": {"spin–orbit": -0.21}}, "the_ion's_relaxation_from_the_neutral's_structure_in_ωB97M-V_eV": -0.98, "the_extra_electron's_orbital_in_the_relaxed_anion_in_ωB97M-V": {"percent_on": {"Re 5d": 77, "F 2p": 16, "Re 6s": 5}, "rms_radius_Å": 1.3, "note": "One of the two states is a broken-symmetry singlet, which can make this orbital too local.", "without_that_electron_it_is_a": "singlet"}}, "breaking": {"a_threshold_is": "The least energy that an electron has to bring, for two parts at rest in their lowest forms. An ion can appear later than that, since no barrier or rate of breaking is calculated, and attachment happens only at the molecule's resonances, which aren't calculated either. A negative threshold means that the step gives out energy. To break a bond into neutrals or an ion pair, an electron usually has to excite the molecule first, which can take several eV more than the energy given. Only the breaks that are listed were calculated, and another, such as one within a ligand or the loss of H2 or HX, may need less.", "breaks": [{"parts": [{"species": "ReF3", "name": "rhenium trifluoride", "spins": {"ReF3": "triplet", "ReF3⁺": "quartet", "ReF3⁻": "quartet"}, "in_ωB97M-V_eV": {"adiabatic ionisation energy": 9.02, "adiabatic electron affinity": 1.89}}, {"species": "O", "name": "oxygen atom", "spins": {"O": "triplet", "O⁺": "quartet", "O⁻": "doublet"}, "in_ωB97M-V_eV": {"adiabatic ionisation energy": 13.79, "adiabatic electron affinity": 1.47}}], "thresholds": [{"bond dissociation energy at 0 K": "ReOF3 → ReF3 + O", "eV": {"ωB97M-V": 5.99, "PBE0-D3(BJ)": 6.14, "r²SCAN-D4": 6.53, "B2GP-PLYP-D3(BJ)": 6.35, "CCSD(T)": 6.2}, "agreement": "They agree on its sign, and span 0.54 eV (9% of ωB97M-V's).", "of_which_eV": {"zero-point": -0.09, "spin–orbit": -0.01}}, {"dissociative ionisation": "e⁻ + ReOF3 → ReF3⁺ + O + 2 e⁻", "eV": {"ωB97M-V": 15.01, "PBE0-D3(BJ)": 14.96, "r²SCAN-D4": 15.31, "B2GP-PLYP-D3(BJ)": 15.29, "CCSD(T)": 15.16}, "agreement": "They agree on its sign, and span 0.35 eV (2% of ωB97M-V's).", "of_which_eV": {"zero-point": -0.08, "spin–orbit": 0.04}, "dissociation_energy_of_ReOF3⁺_into_these_in_ωB97M-V_eV": 5.26}, {"dissociative ionisation": "e⁻ + ReOF3 → ReF3 + O⁺ + 2 e⁻", "eV": {"ωB97M-V": 19.77, "PBE0-D3(BJ)": 19.97, "r²SCAN-D4": 20.22, "B2GP-PLYP-D3(BJ)": 20.0, "CCSD(T)": 19.7}, "agreement": "They agree on its sign, and span 0.52 eV (3% of ωB97M-V's).", "of_which_eV": {"zero-point": -0.09, "spin–orbit": -0.01}, "dissociation_energy_of_ReOF3⁺_into_these_in_ωB97M-V_eV": 10.02}, {"dissociative attachment": "e⁻ + ReOF3 → ReF3⁻ + O", "eV": {"ωB97M-V": 4.1, "PBE0-D3(BJ)": 4.31, "r²SCAN-D4": 4.78, "B2GP-PLYP-D3(BJ)": 4.47, "CCSD(T)": 4.23}, "agreement": "They agree on its sign, and span 0.68 eV (17% of ωB97M-V's).", "of_which_eV": {"zero-point": -0.12, "spin–orbit": 0.05}, "dissociation_energy_of_ReOF3⁻_into_these_in_ωB97M-V_eV": 7.13}, {"dissociative attachment": "e⁻ + ReOF3 → ReF3 + O⁻", "eV": {"ωB97M-V": 4.52, "PBE0-D3(BJ)": 4.78, "r²SCAN-D4": 5.04, "B2GP-PLYP-D3(BJ)": 4.97, "CCSD(T)": 4.81}, "agreement": "They agree on its sign, and span 0.52 eV (12% of ωB97M-V's).", "of_which_eV": {"zero-point": -0.09, "spin–orbit": -0.01}, "dissociation_energy_of_ReOF3⁻_into_these_in_ωB97M-V_eV": 7.54}, {"ion pair": "e⁻ + ReOF3 → ReF3⁺ + O⁻ + e⁻", "eV": {"ωB97M-V": 13.54, "PBE0-D3(BJ)": 13.59, "r²SCAN-D4": 13.82, "B2GP-PLYP-D3(BJ)": 13.91, "CCSD(T)": 13.76}, "agreement": "They agree on its sign, and span 0.37 eV (3% of ωB97M-V's).", "of_which_eV": {"zero-point": -0.08, "spin–orbit": 0.04}}]}, {"parts": [{"species": "ReOF2", "name": "difluorooxorhenium", "spins": {"ReOF2": "doublet", "ReOF2⁺": "triplet", "ReOF2⁻": "triplet"}, "in_ωB97M-V_eV": {"adiabatic ionisation energy": 9.71, "adiabatic electron affinity": 1.67}}, {"species": "F", "name": "fluorine atom", "spins": {"F": "doublet", "F⁺": "triplet", "F⁻": "singlet"}, "in_ωB97M-V_eV": {"adiabatic ionisation energy": 17.43, "adiabatic electron affinity": 3.34}}], "thresholds": [{"bond dissociation energy at 0 K": "ReOF3 → ReOF2 + F", "eV": {"ωB97M-V": 4.03, "PBE0-D3(BJ)": 4.11, "r²SCAN-D4": 4.35, "B2GP-PLYP-D3(BJ)": 4.03, "CCSD(T)": 3.99}, "agreement": "They agree on its sign, and span 0.36 eV (9% of ωB97M-V's).", "of_which_eV": {"zero-point": -0.07, "spin–orbit": -0.04}}, {"dissociative ionisation": "e⁻ + ReOF3 → ReOF2⁺ + F + 2 e⁻", "eV": {"ωB97M-V": 13.74, "PBE0-D3(BJ)": 13.63, "r²SCAN-D4": 13.78, "B2GP-PLYP-D3(BJ)": 13.75, "CCSD(T)": 13.62}, "agreement": "They agree on its sign, and span 0.16 eV (1% of ωB97M-V's).", "of_which_eV": {"zero-point": -0.06, "spin–orbit": 0.0}, "dissociation_energy_of_ReOF3⁺_into_these_in_ωB97M-V_eV": 3.99}, {"dissociative ionisation": "e⁻ + ReOF3 → ReOF2 + F⁺ + 2 e⁻", "eV": {"ωB97M-V": 21.46, "PBE0-D3(BJ)": 21.54, "r²SCAN-D4": 21.87, "B2GP-PLYP-D3(BJ)": 21.4, "CCSD(T)": 21.31}, "agreement": "They agree on its sign, and span 0.56 eV (3% of ωB97M-V's).", "of_which_eV": {"zero-point": -0.07, "spin–orbit": -0.03}, "dissociation_energy_of_ReOF3⁺_into_these_in_ωB97M-V_eV": 11.71}, {"dissociative attachment": "e⁻ + ReOF3 → ReOF2⁻ + F", "eV": {"ωB97M-V": 2.36, "PBE0-D3(BJ)": 2.49, "r²SCAN-D4": 2.8, "B2GP-PLYP-D3(BJ)": 2.49, "CCSD(T)": 2.32}, "agreement": "They agree on its sign, and span 0.48 eV (20% of ωB97M-V's).", "of_which_eV": {"zero-point": -0.1, "spin–orbit": -0.02}, "dissociation_energy_of_ReOF3⁻_into_these_in_ωB97M-V_eV": 5.39}, {"dissociative attachment": "e⁻ + ReOF3 → ReOF2 + F⁻", "eV": {"ωB97M-V": 0.7, "PBE0-D3(BJ)": 0.89, "r²SCAN-D4": 1.06, "B2GP-PLYP-D3(BJ)": 0.68, "CCSD(T)": 0.64}, "agreement": "They agree on its sign, and span 0.42 eV (60% of ωB97M-V's).", "of_which_eV": {"zero-point": -0.07, "spin–orbit": -0.03}, "dissociation_energy_of_ReOF3⁻_into_these_in_ωB97M-V_eV": 3.72}, {"ion pair": "e⁻ + ReOF3 → ReOF2⁺ + F⁻ + e⁻", "eV": {"ωB97M-V": 10.4, "PBE0-D3(BJ)": 10.41, "r²SCAN-D4": 10.5, "B2GP-PLYP-D3(BJ)": 10.4, "CCSD(T)": 10.28}, "agreement": "They agree on its sign, and span 0.22 eV (2% of ωB97M-V's).", "of_which_eV": {"zero-point": -0.06, "spin–orbit": 0.0}}]}], "notes": ["In ωB97M-V the lowest dissociative ionisation here is e⁻ + ReOF3 → ReOF2⁺ + F + 2 e⁻, at 13.74 eV. It's the lowest in the other methods too.", "In ωB97M-V the lowest dissociative attachment here is e⁻ + ReOF3 → ReOF2 + F⁻, at 0.70 eV. It's the lowest in the other methods too."]}, "structures": [{"species": "ReOF3", "spin": "triplet", "⟨S²⟩_in_ωB97M-V": 2.01, "spins_relaxed": ["singlet", "triplet"], "electronic_energies_of_other_low_spins_over_this_one_eV": {"singlet": {"ωB97M-V": 0.21, "PBE0-D3(BJ)": 0.25, "r²SCAN-D4": 0.13, "B2GP-PLYP-D3(BJ)": 0.2, "note": "This is a mixture of spins (⟨S²⟩ is 0.48 in ωB97M-V), so the pure singlet's gap may differ much."}}, "starts_relaxed": {"by the learned potential": 34, "by DFT": 11}, "in_ωB97X-D3(BJ)": {"parts": [{"part": "Re", "count": 1, "Hirshfeld_charge_e": 0.85, "Hirshfeld_spin": 1.61}, {"part": "O", "count": 1, "distances_Å": {"Re–O": 1.66}, "Hirshfeld_charge_e": -0.24, "Hirshfeld_spin": 0.05}, {"part": "F", "count": 2, "distances_Å": {"Re–F": 1.863}, "Hirshfeld_charge_e": -0.2, "Hirshfeld_spin": 0.11}, {"part": "F", "count": 1, "distances_Å": {"Re–F": 1.873}, "Hirshfeld_charge_e": -0.21, "Hirshfeld_spin": 0.12}], "angles_degrees": {"F–Re–F": [88, 134], "F–Re–O": [110, 126]}, "zero_point_energy_eV": 0.262, "harmonic_wavenumbers_cm⁻¹": "118 220 221 233 283 646 696 706 1107", "atoms_Å": "Re 0.000 0.000 0.000; O -0.165 1.337 -0.971; F -0.476 0.428 1.749; F 1.614 -0.672 0.671; F -0.145 -1.546 -1.028"}}, {"species": "ReOF3⁺", "spin": "doublet", "⟨S²⟩_in_ωB97M-V": 0.75, "spins_relaxed": ["doublet", "quartet"], "starts_relaxed": {"by the learned potential": 26, "by DFT": 10}, "in_ωB97X-D3(BJ)": {"parts": [{"part": "Re", "count": 1, "Hirshfeld_charge_e": 1.24, "Hirshfeld_spin": 0.74}, {"part": "O", "count": 1, "distances_Å": {"Re–O": 1.633}, "Hirshfeld_charge_e": -0.07, "Hirshfeld_spin": 0.0}, {"part": "F", "count": 2, "distances_Å": {"Re–F": 1.802}, "Hirshfeld_charge_e": -0.06, "Hirshfeld_spin": 0.11}, {"part": "F", "count": 1, "distances_Å": {"Re–F": 1.794}, "Hirshfeld_charge_e": -0.05, "Hirshfeld_spin": 0.04}], "angles_degrees": {"F–Re–F": [94, 113], "F–Re–O": [107, 121]}, "zero_point_energy_eV": 0.279, "harmonic_wavenumbers_cm⁻¹": "110 147 168 219 298 782 793 806 1176", "atoms_Å": "Re 0.000 0.000 0.000; O -0.009 1.434 -0.780; F -0.758 0.276 1.611; F 1.653 -0.213 0.685; F -0.610 -1.484 -0.802"}}, {"species": "ReOF3⁻", "spin": "doublet", "⟨S²⟩_in_ωB97M-V": 0.76, "spins_relaxed": ["doublet", "quartet"], "starts_relaxed": {"by the learned potential": 26, "by DFT": 10}, "in_ωB97X-D3(BJ)": {"parts": [{"part": "Re", "count": 1, "Hirshfeld_charge_e": 0.3, "Hirshfeld_spin": 0.89}, {"part": "O", "count": 1, "distances_Å": {"Re–O": 1.684}, "Hirshfeld_charge_e": -0.36, "Hirshfeld_spin": -0.05}, {"part": "F", "count": 1, "distances_Å": {"Re–F": 1.926}, "Hirshfeld_charge_e": -0.32, "Hirshfeld_spin": 0.0}, {"part": "F", "count": 2, "distances_Å": {"Re–F": 1.92}, "Hirshfeld_charge_e": -0.31, "Hirshfeld_spin": 0.08}], "angles_degrees": {"F–Re–F": [83, 167], "F–Re–O": [97, 180]}, "zero_point_energy_eV": 0.237, "harmonic_wavenumbers_cm⁻¹": "57 195 219 233 310 544 582 614 1065", "atoms_Å": "Re 0.000 0.000 0.000; O 0.831 0.326 -1.427; F -0.959 -0.359 1.632; F 1.245 0.854 1.186; F -1.466 -0.943 -0.805"}}], "notes_on_the_results": {"doubts": ["CCSD(T) is unsure, since its triples move it by 0.60 eV for e⁻ + ReOF3 → ReF3 + O⁺ + 2 e⁻.", "The methods disagree on the spin of ReOF2⁺: the singlet is lower in B2GP-PLYP-D3(BJ), by up to 0.04 eV. The relaxed ReOF2⁺ is taken as the triplet in every method.", "The methods disagree on the spin of ReOF2⁻: the singlet is lower in B2GP-PLYP-D3(BJ), by up to 0.06 eV. The relaxed ReOF2⁻ is taken as the triplet in every method.", "In ωB97M-V, ReOF3 at the anion's structure is a mixture of spins (⟨S²⟩ is 0.57, against 0.00 for a pure singlet), and no energy is corrected for that."]}, "run_times": ["search over shapes, conformers and spins, with the learned potential OrbMol-v2, 2 runs (4 to 5 atoms): 20 to 29 s each on 4 vCPUs (AMD EPYC).", "ωB97X-D3(BJ) relaxations of a neutral species, with its vibrations, and its single points in four functionals and with spin–orbit coupling, and its ions at that structure, its Hartree–Fock orbitals and its dipole in small fields, in PySCF, 5 runs (1 to 5 atoms): 14 to 1,316 s each on 4 vCPUs (AMD EPYC).", "CCSD(T) in a quadruple-zeta basis, in PySCF, 18 runs (4 to 5 atoms): 210 to 1,748 s each on 16 vCPUs (AMD EPYC, Intel Xeon).", "search over the ions' shapes, conformers and spins, with the learned potential OrbMol-v2, 3 runs (4 to 5 atoms): 31 to 36 s each on 4 vCPUs (AMD EPYC).", "ωB97X-D3(BJ) relaxations of a cation, with its vibrations, and its single points in four functionals and with spin–orbit coupling, in PySCF, 5 runs (1 to 5 atoms): 7 to 746 s each on 4 vCPUs (AMD EPYC).", "ωB97X-D3(BJ) relaxations of an anion, with its vibrations, and its single points in four functionals and with spin–orbit coupling, in PySCF, 5 runs (1 to 5 atoms): 10 to 1,378 s each on 4 vCPUs (AMD EPYC).", "CCSD(T) in a quadruple-zeta basis, in PySCF, 6 runs (1 atoms): 5 to 10 s each on 4 vCPUs (AMD EPYC).", "a repeat of two charges' ωB97M-V single points, for the orbital between them, in PySCF (5 atoms): 94 s on 4 vCPUs (AMD EPYC)."]}